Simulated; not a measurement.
{"formula": "SiC", "space_group": "P3m1", "property": "band gap", "method": {"name": "HSE06, without phonons or spin–orbit coupling, but for the values that name the coupling", "program": "our DFT code", "known_error": "In our tests on 150 semiconductors to which it gave 1 to 4 eV, HSE06 missed the measured gap by 0.3 eV on average, and was up to about 1 eV too narrow in ionic ones."}, "caution": "The crystal's structure or ground state is in some doubt; see the notes after the results.", "structure": {"cell": {"a": 3.078, "c": 67.986}, "sites": [["Si", "1a", 0, 0, 0], ["Si", "1a", 0, 0, 0.0741], ["Si", "1a", 0, 0, 0.1482], ["Si", "1a", 0, 0, 0.2963], ["Si", "1a", 0, 0, 0.3704], ["Si", "1a", 0, 0, 0.5185], ["Si", "1a", 0, 0, 0.5926], ["Si", "1a", 0, 0, 0.7408], ["Si", "1a", 0, 0, 0.8519], ["Si", "1b", "1/3", "2/3", 0.0371], ["Si", "1b", "1/3", "2/3", 0.1852], ["Si", "1b", "1/3", "2/3", 0.2593], ["Si", "1b", "1/3", "2/3", 0.4074], ["Si", "1b", "1/3", "2/3", 0.4815], ["Si", "1b", "1/3", "2/3", 0.6296], ["Si", "1b", "1/3", "2/3", 0.7037], ["Si", "1b", "1/3", "2/3", 0.7778], ["Si", "1b", "1/3", "2/3", 0.926], ["Si", "1c", "2/3", "1/3", 0.1111], ["Si", "1c", "2/3", "1/3", 0.2222], ["Si", "1c", "2/3", "1/3", 0.3333], ["Si", "1c", "2/3", "1/3", 0.4445], ["Si", "1c", "2/3", "1/3", 0.5556], ["Si", "1c", "2/3", "1/3", 0.6667], ["Si", "1c", "2/3", "1/3", 0.8148], ["Si", "1c", "2/3", "1/3", 0.8889], ["Si", "1c", "2/3", "1/3", 0.963], ["C", "1a", 0, 0, 0.0278], ["C", "1a", 0, 0, 0.1019], ["C", "1a", 0, 0, 0.176], ["C", "1a", 0, 0, 0.3241], ["C", "1a", 0, 0, 0.3982], ["C", "1a", 0, 0, 0.5463], ["C", "1a", 0, 0, 0.6204], ["C", "1a", 0, 0, 0.7686], ["C", "1a", 0, 0, 0.8797], ["C", "1b", "1/3", "2/3", 0.0649], ["C", "1b", "1/3", "2/3", 0.213], ["C", "1b", "1/3", "2/3", 0.2871], ["C", "1b", "1/3", "2/3", 0.4352], ["C", "1b", "1/3", "2/3", 0.5093], ["C", "1b", "1/3", "2/3", 0.6574], ["C", "1b", "1/3", "2/3", 0.7315], ["C", "1b", "1/3", "2/3", 0.8056], ["C", "1b", "1/3", "2/3", 0.9538], ["C", "1c", "2/3", "1/3", 0.139], ["C", "1c", "2/3", "1/3", 0.2501], ["C", "1c", "2/3", "1/3", 0.3612], ["C", "1c", "2/3", "1/3", 0.4723], ["C", "1c", "2/3", "1/3", 0.5834], ["C", "1c", "2/3", "1/3", 0.6945], ["C", "1c", "2/3", "1/3", 0.8426], ["C", "1c", "2/3", "1/3", 0.9167], ["C", "1c", "2/3", "1/3", 0.9908]], "relaxed_in": "r²SCAN", "starting_structure": "a calculated one from the Materials Project"}, "values": {"band_gap_eV": 2.86, "gap_type": "indirect", "valence_top_at": "Γ", "conduction_bottom_at": "L", "least_direct_gap_eV": 4.08, "least_direct_gap_at": "L", "band_gap_with_spin_orbit_eV": 2.85}, "measured": ["Measured on SiC (6H): band gap 3.0 eV (approximate value).", "Measured on SiC (α, P63mc): band gap 3.0 eV (300 K, indirect).", "Measured on SiC (6H, P63mc): band gap 3.0 eV (300 K).", "Measured on SiC (cubic, F-43m): smallest direct gap 6.0 eV (300 K).", "Measured on SiC (3C, F-43m): smallest direct gap 6.0 eV (298 K)."], "ground_state": {"method": "r²SCAN", "program": "our DFT code", "energy_above_hull_meV_per_atom": 0, "band_gap_eV": 2.33, "magnetic_order": "none"}, "notes_on_the_results": {"notes": ["The gap with spin–orbit coupling is HSE06's, less the 0.01 eV that the coupling takes from the gap in r²SCAN on this structure.", "The remaining notes are on the crystal's structure and ground state.", "Another structure of this formula is level with the crystal within the error of its estimate. The estimate rests on a stored DFT result in VASP's r²SCAN, shifted by a fit to the scale of our DFT code's r²SCAN. Only the shift depends on a structure that a learned potential relaxed."]}, "run_times": {"this_property": ["Our DFT code, HSE06 single point with band energies (54 atoms, 64 k-points, bands at 2 k-points): 1.9 min on 32 vCPUs (AMD EPYC).", "Our DFT code, r²SCAN+SOC single point with band energies (54 atoms, 64 k-points, with a search for the band edges over many further k-points): 2.0 min on 16 vCPUs (AMD EPYC).", "Together these used 93 vCPU-minutes.", "Of these, the runs added for a study of the band edges with spin–orbit coupling (methods run: r²SCAN+SOC) used 32 vCPU-minutes.", "A calculation may also rest on runs that weren't added for it."]}}